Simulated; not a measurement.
{"formula": "RbCrOsO6", "space_group": "P312", "property": "Bader charges", "method": {"name": "r²SCAN, with Bader's analysis of the density", "program": "our DFT code", "known_error": "In our tests on over 100 crystals, our DFT code's and VASP's mean charges of an element differed by 0.01 e in the median, and by about 0.3 e at most, in perchlorates, where our DFT code's match a calculation with all the electrons."}, "notes": ["A Bader charge is not an oxidation state: in a salt it's usually smaller, and in an alloy it also counts how the atoms share the space.", "Our own script averages the atoms' charges, and gives any maximum of the density on a bond between two like atoms of a non-metal or metalloid to those atoms.", "The values leave out spin–orbit coupling.", "The remaining notes are on the crystal's structure and ground state.", "r²SCAN can choose the wrong magnetic order, or give one to a crystal that really has none."], "caution": "The crystal's structure or ground state is in some doubt; see the notes after the results.", "values": {"mean_charges_e": {"Rb": 0.92, "Cr": 1.98, "Os": 2.82, "O": -0.95}, "mean_basin_volumes_Å3": {"Rb": 27.0, "Cr": 7.2, "Os": 9.4, "O": 15.0}}, "structure": {"cell": {"a": 5.116, "c": 6.22}, "sites": [["Rb", "1a", 0, 0, 0], ["Cr", "1d", "1/3", "2/3", 0.5], ["Os", "1f", "2/3", "1/3", 0.5], ["O", "6l", 0.3955, 0.0083, 0.6678]], "relaxed_in": "r²SCAN", "starting_structure": "a calculated one from the Alexandria database"}, "ground_state": {"method": "r²SCAN", "program": "our DFT code", "energy_above_hull_meV_per_atom": 103, "magnetic_order": "antiferromagnetic", "kind_of_order_is_decided_in_this_method": false}, "notes_on_the_results": {"notes": ["The basins leave out 5% of the cell, where the density is under 0.001 electrons per bohr³.", "The remaining notes are on the crystal's structure and ground state.", "The magnetic order is undecided, since the states that were compared may fill their orbitals differently.", "In its magnetic order, a distortion shifts atoms by up to 0.02 Å, which is averaged out in the structure that is given.", "The ground state's band edges weren't searched for again with spin–orbit coupling, so its gap with that may be too wide.", "Without a U, the gap in r²SCAN of a compound with moments on an open d shell can be several times too narrow."]}, "run_times": {"this_property": ["Our DFT code, r²SCAN single point with Bader charges (36 atoms, 75 k-points, spin-polarised): 2.6 min on 16 vCPUs (Intel Xeon)."]}}